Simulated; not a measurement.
{"formula": "ZnO", "space_group": "Fm-3m", "property": "large polarons", "method": {"name": "r²SCAN, by Fröhlich's model and Feynman's solution of it, from the band masses, the Born charges and the vibrations at Γ", "program": "dft", "known_error": "In our tests on six simple semiconductors and halides, the electrons' coupling lay within 20% of the value that follows from measurements in five (listed by Devreese, arXiv:cond-mat/0004497) and was half of it in CuCl (whose measured phonon we took from memory), and holes, edges of d or f bands and compounds of Pb, Bi or Po weren't tested."}, "notes": ["Masses are in electron masses, at the polar phonons' energy from each band edge, and α is the Fröhlich coupling. The model leaves out short-range forces, which can trap a carrier whatever its α.", "The remaining notes are on the crystal's structure and ground state.", "A real form can lie above another if it is made at high pressure or temperature. DFT can also misrank two forms, as r²SCAN puts rutile above anatase, and hcp Co above bcc.", "The gap of an oxide of Zn, Cd, In or tetravalent Sn in r²SCAN is often half the real one."], "caution": "Some of these results are doubtful; see the notes after them.", "values": {"electron_frohlich_coupling": 1.12, "electron_polaron_binding_meV": 77, "electron_polaron_mass_m_e": 0.27, "hole_frohlich_coupling": 2.69, "hole_polaron_binding_meV": 188, "hole_polaron_mass_m_e": 1.8, "mean_longitudinal_polar_phonon_meV": 67}, "structure": {"cell": {"a": 4.267}, "sites": [["Zn", "4a", 0, 0, 0], ["O", "4b", 0.5, 0.5, 0.5]], "relaxed_in": "r²SCAN", "starting_structure": "a calculated one from the Materials Project"}, "ground_state": {"method": "r²SCAN", "program": "dft", "energy_above_hull_meV_per_atom": 103, "magnetic_order": "none"}, "notes_on_the_results": {"notes": ["ε∞ is 4.76 and ε₀ is 24.4, and 1/ε∞ − 1/ε₀, as a mean over directions, is 0.169. The longitudinal polar modes that screen most lie at about 67 meV.", "Electrons, at Γ: the conductivity mass is 0.22, and α uses ⟨√m⟩² = 0.22. Summed over the polar modes, α is 1.12, and with a mean phonon of 67 meV the length √(ħ/2mω) is 16.1 Å. The polaron is bound by 76.7 meV, and its mass is 0.27.", "Holes, at L: the conductivity mass is 1.0, and α uses ⟨√m⟩² = 1.3, over 2 bands. Summed over the polar modes, α is 2.69, and with a mean phonon of 67 meV the length √(ħ/2mω) is 6.7 Å. The polaron is bound by 188 meV, and its mass is 1.8. The bands' mixing, which is left out, would make the polaron heavier. By direction and band, the masses run from about 0.37 to 8.3 or more, so one mass stands for them only roughly.", "The remaining notes are on the crystal's structure and ground state.", "The crystal lies 103 meV per atom above another structure of this formula, a measured one (COD 2300450) in space group P6_3mc."]}, "run_times": {"this_property": ["r²SCAN DFPT Γ-point phonons, permittivity and Born charges with their ground state (2 atoms, 432 k-points, 864-point k-mesh for the field's response in a reduced basis): 34 s on 4 vCPUs (AMD EPYC).", "r²SCAN single point with band energies, 2 runs (2 atoms, 432 k-points): 1 s (bands at 49 k-points) and 1 s (bands at 35 k-points) on 4 vCPUs (AMD EPYC).", "Together these used 2.4 vCPU-minutes."]}}